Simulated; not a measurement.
{"formula": "SrSnO3", "space_group": "Imma", "property": "point defect", "of": {"defect": "Sn on Sr's site"}, "method": {"name": "DD-RSH-CAM supercell at one k-point, with the atoms relaxed from where r²SCAN left them after a search in PBEsol, and corrected for its size, with r²SCAN's changes of energy in a larger supercell of 130 atoms", "program": "VASP 6.6.1, with our DFT code for the band gap and the permittivities, and pydefect 0.10.1 for the correction", "known_error": "This sort of defect wasn't checked systematically, but donors' levels deeper than 0.1 eV were 0.4 eV from measured ones on average, and anion vacancies' 0.2 eV; those tests had no larger supercell and no relaxation in the hybrid."}, "notes": ["Charges from +2 to 0 were calculated, in a supercell of 60 atoms whose images lie 9.9 Å apart. There, at one mean-value k-point, away from Γ, VASP relaxed 14 defect structures with PBEsol, and then, with r²SCAN, the best at each charge that the defect held. A relaxation stops, often at its first step in the second functional, once it is predicted to gain under 4 meV more in the first or 8 meV in the second, and that gain is counted. One that runs out of steps may have up to 50 meV left. The size correction (after Kumagai and Oba) uses a static permittivity of 13 to 22 by axis.", "Only the nearest neighbours are listed, so longer bonds may be left out.", "In our tests on nine oxides of Zn, Cd or main-group metals, DD-RSH-CAM's gap was always wider than the measured one, by 0.7 eV on average. So this gap may be too wide, and levels may lie nearer one edge or both than is given.", "The remaining notes are on the crystal's structure and ground state.", "The gap in r²SCAN is typically 20 to 30% too narrow, by our tests."], "caution": "Some of these results are doubtful; see the notes after them.", "structure": {"cell": {"a": 5.717, "b": 8.051, "c": 5.763}, "sites": [["Sr", "4e", 0, 0.25, 0.4927], ["Sn", "4a", 0, 0, 0], ["O", "4e", 0, 0.25, 0.9268], ["O", "8g", 0.25, 0.0402, 0.25]], "relaxed_in": "r²SCAN", "starting_structure": "a calculated one from the Materials Project"}, "values": {"host_band_gap_eV": 4.81, "stable_charges": [2, 0], "further_charges_may_be_stable": true, "transition_levels": [{"charges": "+2/0", "above_valence_band_eV": 3.26, "below_conduction_band_eV": 1.56}]}, "ground_state": {"method": "r²SCAN", "program": "our DFT code", "energy_above_hull_meV_per_atom": 0, "magnetic_order": "none"}, "notes_on_the_results": {"notes": ["The perfect crystal gains by a distortion that a defect or a carrier set off in another calculation, so it is probably unstable at 0 K, and these numbers are for the undistorted form.", "VASP then relaxed the perfect cell and three of the defect's structures in DD-RSH-CAM, on the same lattice. The perfect cell's atoms moved by up to 0.01 Å, which gained 0.02 eV, and the defect's structures were given the same moves beforehand. The valence-band top is the perfect cell's highest level, moved by r²SCAN's step from its k-point to the true top. The gap of 4.81 eV is DD-RSH-CAM's by our DFT code on r²SCAN's structure, plus the 0.02 eV by which relaxing widened it at the cell's k-point. These values leave out spin–orbit coupling, which hardly changes the ground state's gap. DD-RSH-CAM's share of exact exchange falls from 100% at short range to 25% at long range, which is the inverse of the crystal's electronic permittivity, and is half way between at 0.3 Å.", "With r²SCAN, VASP also relaxed the states that are stable or nearly so in a larger supercell, of 130 atoms whose images lie 12.7 Å apart, and corrected them likewise. That changed their energies by −0.04 eV at +2, 0.00 eV at +1 and −0.02 eV at 0. DD-RSH-CAM wasn't run in that cell, and its energies at those charges are given the same changes.", "As the Fermi level rises through the gap, the defect's charge goes from +2 to 0. (+2/0) lies 3.26 eV above the valence-band top and 1.56 eV below the conduction-band bottom. It takes more than one electron at once (negative U), and there the charge +1 lies 0.23 eV higher. No negative state was found to be stable in the gap.", "Counting from the valence-band top, the study from r²SCAN's energies, in HSE06's gap of 3.5 eV, has (+2/0) at 2.40 eV. That puts (+2/0) 1.07 eV below HSE06's conduction-band bottom.", "At a charge of +2, it has 5 O at 2.06 to 2.10 Å, where Sr had 7 O at 2.52 to 2.89 Å (of which 2 O are now 3.11 Å away), and one O atom has moved 0.7 Å towards the defect's site. At a charge of 0, it has 6 O at 2.35 to 3.09 Å, where Sr had 7 O at 2.52 to 2.89 Å (of which 1 O is now 3.02 Å away), and lies 0.3 Å off the site.", "The defect's own relaxation in DD-RSH-CAM gained 0.06 eV at +2, 0.13 eV at +1 and 0.03 eV at 0.", "The following capture's numbers are only for information, and aren't settled, since one of its two states isn't counted as stable. At a charge of 0 the defect can capture a hole from the valence-band top, which frees 3.02 eV. The atoms then move, by 2.9 amu^½ Å in mass-weighted distance, and give 1.33 eV to phonons, so the emission peaks at 1.70 eV. Of that relaxation, 0.43 eV is the correction for the cell's size, mostly for the ions' polarisation beyond it. The motion and its forces are only those within the cell. By the forces that set off that motion, the phonons' mean energy is 46 meV, and so the Huang–Rhys factor is 29. That makes the band 0.58 eV wide at half its height in the cold, and 0.69 eV at 300 K. The two states' parabolas cross 0.54 eV up, which is the classical barrier to capture without light. Any error in DD-RSH-CAM's gap passes into these energies. This capture is at the level (+1/0), 3.02 eV above the valence-band top and 1.79 eV below the conduction-band bottom. That isn't among the levels above, since the state at a charge of +1 misses being stable by 0.23 eV where it comes nearest. In that state, with one unpaired electron and 48% of the atoms' spin on one Sn, it has 4 O at 2.15 Å, where Sr had 7 O at 2.52 to 2.89 Å (of which 3 O are now 3.05 to 3.16 Å away), and lies 0.5 Å off the site.", "No run was made at a negative charge, since the search stops where PBEsol shows no level of the defect's own for more electrons, so such a state isn't ruled out.", "Another form of this crystal is 4 meV per atom lower, so this one may be unstable to a distortion that this supercell can't hold."]}, "run_times": {"this_property": ["Our DFT code, r²SCAN DFPT permittivity and Born charges with their ground state (10 atoms, 5×5×5 k-mesh, further k-points of its own for the field's response): 14 s on 16 vCPUs (AMD EPYC).", "Our DFT code, RPA@r²SCAN dielectric matrix at one q-point with its ground state (10 atoms, 4 k-points, 1,191 empty bands, 150 eV screening cutoff): 16 s on 16 vCPUs (AMD EPYC).", "Our DFT code, DD-RSH-CAM single point (10 atoms, 4×4×4 k-mesh): 27 s on 16 vCPUs (AMD EPYC).", "Our DFT code, DD-RSH-CAM's screened stand-in single point with band energies (10 atoms, 4×4×4 k-mesh, bands at 1 k-point): 30 s on 16 vCPUs (AMD EPYC).", "Our DFT code, r²SCAN single point (10 atoms, 4×4×4 k-mesh): 7 s on 4 vCPUs (AMD EPYC).", "Our DFT code, HSE06 single point with band energies (10 atoms, 4×4×4 k-mesh, bands at 1 k-point): 32 s on 16 vCPUs (AMD EPYC).", "Our DFT code, r²SCAN single point with band energies (10 atoms, 5×5×5 k-mesh, bands at 4 k-points): 8 s on 4 vCPUs (AMD EPYC).", "Our DFT code, r²SCAN DFPT Γ-point phonons, permittivity and Born charges with their ground state (10 atoms, 5×5×5 k-mesh, further k-points of its own for the field's response): 25 s on 16 vCPUs (AMD EPYC).", "pydefect, finite-size charge corrections, 14 runs: 2 to 3 s each on 4 vCPUs, summing to 33 s.", "Its runs, timed or not, include those on the perfect crystal, and the semilocal search for the defect's structures."]}}